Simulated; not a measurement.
{"formula": "Ba2Ag2In", "space_group": "P4/mbm", "property": "Bader charges", "method": {"name": "r²SCAN, with Bader's analysis of the density", "program": "our DFT code", "known_error": "In our tests on over 100 crystals, our DFT code's and VASP's mean charges of an element differed by 0.01 e in the median, and by about 0.3 e at most, in perchlorates, where our DFT code's match a calculation with all the electrons."}, "notes": ["A Bader charge is not an oxidation state: in a salt it's usually smaller, and in an alloy it also counts how the atoms share the space.", "Our own script averages the atoms' charges, and gives any maximum of the density on a bond between two like atoms of a non-metal or metalloid to those atoms.", "Electrons between the atoms, as in an electride, count as an atom's unless the density has a maximum there."], "values": {"mean_charges_e": {"Ba": 1.18, "Ag": -0.82, "In": -0.71}, "mean_basin_volumes_Å3": {"Ba": 29.5, "Ag": 31.5, "In": 41.3}}, "structure": {"cell": {"a": 8.492, "c": 4.531}, "sites": [["Ba", "4g", 0.1843, 0.6843, 0], ["Ag", "4h", 0.3832, 0.8832, 0.5], ["In", "2b", 0, 0, 0.5]], "relaxed_in": "r²SCAN", "starting_structure": "a calculated one from the Alexandria database"}, "ground_state": {"method": "r²SCAN", "program": "our DFT code", "energy_above_hull_meV_per_atom": 82, "magnetic_order": "none"}, "notes_on_the_results": {"notes": ["The remaining notes are on the crystal's structure and ground state.", "Another structure of this formula, one from Alexandria in space group Immm, lies 53 meV per atom below the crystal."]}, "run_times": {"this_property": ["Our DFT code, r²SCAN single point with Bader charges (10 atoms, 252 k-points): 27 s on 4 vCPUs (Intel Xeon)."]}}